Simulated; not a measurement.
{"material": "amorphous Al₃O₃N", "defect": "O in place of N", "method": "These results are calculated by density functional theory, in the hybrid HSE06 unless a key names another functional. The film is modelled by 6 periodic cells, with no surface, which were chosen from 12 for a low energy and a wide gap. First the learned potential PET-MAD-S 1.6 quenched them from the melt at about 60 K/ps, with springs to keep hot anions from pairing. r²SCAN then aged each by keeping whichever of over 100 local disturbances lowered it, and r²SCAN+rVV10 relaxed it to zero stress. Plain r²SCAN then relaxed its atoms once more. Each site is a random N atom of a cell. The film only relaxes about the defect, and isn't melted or annealed with it, so an impurity that was there during growth may be bonded otherwise. Our plane-wave PAW DFT code relaxed each charge at fixed volume and spin, first in r²SCAN (500 eV) from distorted starts and from the neighbouring charges' structures, and then in HSE06 (450 eV) from the best of those, at the k-point (¼, ¼, ¼), with Γ too for the band edges. Spin–orbit coupling and zero-point motion are left out. Charged cells have Kumagai and Oba's correction, and vertical levels that of Gake et al., both in our own code, with the film's dielectric constants from perturbation theory in r²SCAN, at Γ in one to three of its cells.", "known_error": "In our tests, mostly on vacancies, H and main-group guests in oxides and nitrides, a site's thermodynamic level in HSE06 moved by 0.05 eV in VASP at the same structures (root mean square), by 0.2 in a cell four times as large, and by 0.2 with 60% more starts, which moved a mean of six sites by 0.1. Most hardly moved, and a few by 1 eV or more. Those starts moved HSE06's vertical levels by 0.4 eV, and formation energies in both HSE06 and r²SCAN by 0.2, apart from two sites in Si₃N₄. Where we compared them, HSE06's gaps of such cells lay from about 1.5 eV under measured ones (SiO₂ and AlN) to about 1 over (Nb₂O₅), so whether a level near an edge is in a real film's gap isn't settled.", "check_against_measurements": "We found no measured level of an identified defect in an amorphous nitride. In HSE06, eleven vertical levels in amorphous oxides were 0.9 eV from measured absorption, photoemission and detrapping energies (root mean square), which misses our bar of 0.6, though an absorption also has the attraction that these leave out. The error in a change was 1.2 eV, against 2.1 for predicting none. HSE06's thermodynamic levels in two silicate glasses failed against redox potentials in melts: under 80% of pairs were in order, and changes were worse than predicting none. A melt compensates each charge and these cells don't, and the errors follow the defect's charge, by about 1 eV for each unit.", "definitions": "A level is the Fermi level at which two relaxed charges are equal in energy, whatever barrier lies between them. A vertical level keeps the atoms of its first charge, and has no attraction between electron and hole. Each method's edges are its own highest filled and lowest empty levels of the same cell with nothing added. They can be tail states, and they and the film's own traps can lie on the miscoordinated atoms that a fast quench leaves. U is the level at which a charge gains an electron less that at which it loses one. It is given only at sites where every carrier is on or beside the defect, so its mean needn't be the difference of the mean levels. A carrier counts as spread if under about half of it lies in a sphere of 15 atoms' volume. So small a cell can't hold a shallow, hydrogen-like state. A state with no unpaired electron is spin-restricted. Each method has its own state of each charge, which is the lowest that it found, except that one with a spread carrier has to be 0.7 eV lower to count, and one with a carrier trapped elsewhere 0.5 eV. Charges that weren't tried can be lower, as the film itself can trap further carriers. A bond is any contact within 0.45 Å of the covalent radii's sum that no third atom bridges at over 80°. Formation energies have the Fermi level at the method's own valence edge, and exchange atoms with O₂ molecules and N₂ molecules. They leave out what the glass itself gained, where undoing the defect shows a gain. An atom's spin or share is that in its Voronoi cell.", "charges_tried": ["+1", "0", "−1"], "site": "6 of 6", "place_angstrom": [3.48, 4.44, 7.88], "bonds_of_the_N_that_was_there_in_r2scan": "Al at 1.81, Al at 1.83, Al at 1.83 Å", "the_host_cells_atoms_by_number_of_bonds_in_r2scan": {"Al": {"4": 30, "5": 16, "6": 2}, "N": {"3": 3, "4": 13}, "O": {"3": 41, "4": 7}}, "structure_before_relaxing_made_from_the_r2scan_host": {"lattice_angstrom": [[10.571, -0.073, -0.04], [-0.075, 10.86, 0.079], [-0.041, 0.079, 10.579]], "positions_angstrom": {"Al1": [8.94, 5.71, 9.36], "Al2": [2.01, 1.91, 4.9], "Al3": [0.2, 10.23, 4.51], "Al4": [6.07, 4.54, 8.64], "Al5": [5.34, 1.67, 9.8], "Al6": [-0.13, 4.74, 6.77], "Al7": [8.74, 5.24, 4.25], "Al8": [7.99, 3.13, 10.71], "Al9": [10.03, 6.71, 1.65], "Al10": [9.63, 2.26, 4.95], "Al11": [1.57, 8.31, 3.0], "Al12": [0.08, 1.65, 10.36], "Al13": [0.91, 4.6, 4.06], "Al14": [5.03, 9.9, 1.09], "Al15": [8.02, 10.0, 6.24], "Al16": [2.28, 0.01, 1.42], "Al17": [7.71, 8.81, 0.85], "Al18": [6.19, 1.69, 6.81], "Al19": [2.73, 2.69, -0.15], "Al20": [0.58, 1.85, 7.75], "Al21": [6.01, 4.5, 5.49], "Al22": [3.66, 4.23, 3.68], "Al23": [4.29, 7.11, 2.81], "Al24": [0.39, 4.37, 10.06], "Al25": [3.97, 7.96, 8.19], "Al26": [6.89, 2.9, 3.47], "Al27": [0.96, 7.15, 8.51], "Al28": [0.68, 9.63, 7.32], "Al29": [5.46, 6.88, 0.22], "Al30": [6.91, 6.31, 2.73], "Al31": [8.07, 0.53, 8.9], "Al32": [3.58, 2.64, 7.57], "Al33": [5.37, 4.1, 1.15], "Al34": [3.34, 5.34, 9.46], "Al35": [7.77, 6.62, 6.83], "Al36": [6.03, 8.68, 5.1], "Al37": [4.52, 1.37, 3.05], "Al38": [3.59, 10.78, 6.03], "Al39": [0.26, 7.02, 5.55], "Al40": [7.05, 8.45, 8.53], "Al41": [7.52, 11.0, 3.33], "Al42": [3.05, -0.09, 9.0], "Al43": [10.13, 9.89, 1.95], "Al44": [3.09, 5.43, 6.42], "Al45": [9.74, 9.33, 10.04], "Al46": [2.92, 8.38, 5.62], "Al47": [2.58, 8.2, 10.83], "Al48": [1.9, 5.64, 1.59], "N49": [0.14, 8.69, 8.81], "N50": [0.01, 5.43, 8.49], "N51": [9.47, 8.42, 1.13], "N52": [4.31, 8.11, 1.16], "N53": [7.45, 0.49, 7.2], "N54": [2.71, 7.12, 9.28], "N55": [7.9, 9.62, 9.66], "N56": [7.01, 4.77, 4.01], "N57": [1.32, 5.42, 5.65], "N58": [7.09, 8.33, 6.63], "N59": [5.13, 5.26, 10.09], "N60": [9.25, 6.0, 5.9], "N61": [1.43, 7.4, 1.42], "N62": [2.2, 4.49, 0.18], "N63": [1.21, 10.09, 2.79], "O64": [1.08, 2.79, 9.23], "O65": [9.74, 1.16, 8.77], "O66": [9.87, 5.59, 0.27], "O67": [1.92, 9.99, 5.71], "O68": [6.73, 9.95, 1.81], "O69": [4.72, 3.17, 2.85], "O70": [8.3, 1.82, 3.95], "O71": [3.13, 5.62, 2.83], "O72": [9.85, 9.91, 6.1], "O73": [6.52, 5.28, 7.01], "O74": [3.47, 1.07, 4.45], "O75": [7.2, 1.65, 10.07], "O76": [4.47, 1.2, 6.82], "O77": [6.24, 2.77, 5.45], "O78": [7.74, 4.36, 9.42], "O79": [10.08, 2.88, 6.63], "O80": [7.02, 7.21, 0.99], "O81": [1.45, 0.26, 8.03], "O82": [3.75, 7.12, 6.61], "O83": [4.87, 10.8, 10.08], "O84": [4.46, 9.4, 5.41], "O85": [5.84, 7.48, 3.78], "O86": [4.27, 4.78, 5.21], "O87": [4.53, 2.68, 0.38], "O88": [7.04, 3.47, 1.54], "O89": [7.08, 10.03, 4.72], "O90": [3.51, 9.62, 7.82], "O91": [3.01, 7.87, 3.92], "O92": [5.48, 7.89, 9.13], "O93": [0.49, 5.39, 2.6], "O94": [2.13, 3.34, 3.87], "O95": [10.22, -0.06, 0.38], "O96": [9.8, 2.95, 0.26], "O97": [0.29, 8.17, 4.24], "O98": [2.08, 2.31, 6.61], "O99": [2.36, 9.97, 10.57], "O100": [8.01, 6.91, 8.58], "O101": [8.71, 6.39, 2.9], "O102": [9.22, 10.39, 3.33], "O103": [3.4, 1.7, 9.1], "O104": [0.41, 1.23, 4.7], "O105": [5.68, 2.77, 8.27], "O106": [5.38, 5.71, 2.01], "O107": [9.87, 3.87, 4.27], "O108": [1.27, 7.86, 6.74], "O109": [6.21, 1.24, 3.05], "O110": [3.98, 0.13, 1.93], "O111": [1.74, 1.57, 0.8], "O112": [3.48, 4.44, 7.88]}}, "gap_in_hse06_ev": 3.96, "gap_in_r2scan_ev": 3.12, "levels": [{"charges": "+1/0", "above_valence_edge_in_hse06_ev": 4.04, "below_conduction_edge_in_hse06_ev": -0.07, "above_valence_edge_in_r2scan_ev": 3.37, "notes_on_hse06": ["Here it lies above the conduction edge, so charge 0 is at best metastable.", "Here the spin changes on the atoms beside the O, and hardly on the O itself."]}, {"charges": "0/−1", "above_valence_edge_in_hse06_ev": 3.81, "below_conduction_edge_in_hse06_ev": 0.15, "above_valence_edge_in_r2scan_ev": 3.26, "notes_on_hse06": ["Here a carrier lies mainly on the film's atoms beyond the defect's first neighbours at charge −1, in a trap that the film has anyway or that the defect made."]}, {"charges": "+1/−1", "above_valence_edge_in_hse06_ev": 3.93, "below_conduction_edge_in_hse06_ev": 0.04, "above_valence_edge_in_r2scan_ev": 3.31, "notes_on_hse06": ["Here a carrier lies mainly on the film's atoms beyond the defect's first neighbours at charge −1, in a trap that the film has anyway or that the defect made."]}], "vertical_levels": [{"from_charge": "0", "to_charge": "+1", "above_valence_edge_in_hse06_ev": 2.36, "below_conduction_edge_in_hse06_ev": 1.61}], "states_in_hse06": [{"charge": "+1", "unpaired_electrons": 0, "lowest_of_the_charges_tried_at_fermi_levels": "below 3.93 eV", "formation_energy_in_hse06_ev": -5.13, "formation_energy_in_r2scan_ev": -4.51, "correction_included_in_hse06_ev": 0.22, "bonds_of_the_added_O": "Al at 1.80, Al at 1.84, Al at 1.89 Å", "unpaired_electrons_tried_in_either_method": [0], "starts": {"HSE06": 1, "r²SCAN": 7}, "largest_force_ev_per_angstrom": 0.019, "relaxed_positions_of_atoms_that_moved_over_0.15_angstrom": {"O86": [4.23, 4.67, 5.31], "O105": [5.57, 2.88, 8.21], "O112": [3.32, 4.47, 7.89]}}, {"charge": "0", "unpaired_electrons": 1, "carriers": "on or beside the defect", "formation_energy_in_hse06_ev": -1.1, "formation_energy_in_r2scan_ev": -1.14, "bonds_of_the_added_O": "Al at 1.79, Al at 1.80, Al at 1.95 Å", "atoms_with_most_spin": [{"atom": "Al32", "spin": 0.34, "from_the_added_atom_angstrom": 2.0, "bonds": "O at 1.83, O at 1.86, O at 1.89, O at 1.95, O at 2.17 Å"}, {"atom": "O86", "spin": 0.11, "from_the_added_atom_angstrom": 3.0, "bonds": "Al at 1.74, Al at 1.79, Al at 1.80 Å"}], "unpaired_electrons_tried_in_either_method": [1], "starts": {"HSE06": 1, "r²SCAN": 13}, "largest_force_ev_per_angstrom": 0.032, "relaxed_positions_of_atoms_that_moved_over_0.15_angstrom": {"Al32": [3.66, 2.69, 7.41], "O86": [4.31, 5.0, 5.13], "O112": [3.24, 4.52, 7.92]}}, {"charge": "−1", "unpaired_electrons": 0, "carriers": "some trapped elsewhere in the film", "lowest_of_the_charges_tried_at_fermi_levels": "above 3.93 eV", "formation_energy_in_hse06_ev": 2.72, "formation_energy_in_r2scan_ev": 2.11, "correction_included_in_hse06_ev": 0.4, "bonds_of_the_added_O": "Al at 1.81, Al at 1.84, Al at 1.89 Å", "shortest_new_or_shortened_unbridged_contacts_between_the_films_cations": ["Al10–Al15 at 2.57 Å"], "trapped_pairs": [{"what": "a pair of electrons", "mainly_on": [{"atom": "Al10", "share": 0.29, "from_the_added_atom_angstrom": 5.9, "bonds": "O at 1.86, O at 1.86, O at 1.88, O at 2.27, Al at 2.57 Å"}, {"atom": "Al15", "share": 0.25, "from_the_added_atom_angstrom": 7.0, "bonds": "N at 1.85, O at 1.86, O at 1.89, Al at 2.57 Å"}]}], "other_minima": [{"uncorrected_energy_over_this_in_hse06_ev": 0.65, "unpaired_electrons": 0, "carriers": "on or beside the defect"}, {"uncorrected_energy_over_this_in_hse06_ev": 0.79, "unpaired_electrons": 2, "carriers": "some away from the defect"}, {"uncorrected_energy_over_this_in_hse06_ev": 0.92, "unpaired_electrons": 2}, {"uncorrected_energy_over_this_in_hse06_ev": 1.04, "unpaired_electrons": 2}], "unpaired_electrons_tried_in_either_method": [0, 2], "starts": {"HSE06": 5, "r²SCAN": 19}, "largest_force_ev_per_angstrom": 0.007, "relaxed_positions_of_atoms_that_moved_over_0.15_angstrom": {"Al10": [9.41, 2.0, 4.82], "Al15": [8.26, 10.8, 6.02], "Al26": [6.98, 2.93, 3.16], "Al40": [7.05, 8.58, 8.37], "N53": [7.24, 0.3, 7.38], "N58": [6.87, 8.15, 6.6], "O70": [8.45, 1.92, 3.23], "O79": [10.17, 2.94, 6.75], "O86": [4.24, 4.63, 5.31], "O88": [6.97, 3.55, 1.4], "O105": [5.54, 2.85, 8.26], "O107": [9.79, 3.78, 4.36], "O112": [3.31, 4.45, 7.88]}}]}